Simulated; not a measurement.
{"material": "amorphous Y₅₅Hf₂₀Zr₂₀Si₅ oxide", "nominal_atomic_percent": {"Hf": 7.34, "O": 63.3, "Si": 1.83, "Y": 20.18, "Zr": 7.34}, "how_its_cells_were_made": "The learned potential PET-MAD-S 1.6 cooled 6 melts of about 99 atoms (starting temperature 3700 to 4100 K) at 82 to 270 K/ps, with its pressure corrected to DFT's, to 45% of their starting temperature, and then to 300 K in a few ps. VASP, in r²SCAN+rVV10 without spin, then relaxed each glass's atoms and volume at 0 K. Springs kept the hot anions from pairing. So fast a quench leaves more disorder than a real glass has, and the composition may really crystallise or unmix.", "cell": "Number 2 of 6. One cell's values scatter about the glass's.", "atoms_in_the_cell": {"Hf": 7, "O": 62, "Si": 2, "Y": 20, "Zr": 7}, "structure": {"method": "A learned potential's quench, last relaxed in r²SCAN+rVV10 by our DFT code.", "cubic_cell_side_angstrom": 10.98, "positions_angstrom": {"Hf": [[8.93, 8.79, 6.32], [10.39, 3.25, 9.84], [5.49, 3.16, 7.58], [3.02, 1.31, 5.23], [9.43, 9.49, 2.75], [7.38, 9.56, 9.18], [0.22, 1.36, 2.45]], "O": [[2.11, 9.45, 0.49], [5.47, 6.43, 4.53], [0.4, 7.8, 9.63], [0.34, 5.71, 3.03], [7.78, 7.9, 7.94], [1.55, 0.84, 1.0], [2.6, 4.35, 1.28], [7.81, 8.42, 2.53], [7.93, 10.48, 5.04], [5.67, 3.11, 9.53], [7.54, 5.84, 10.02], [3.98, 4.44, 7.11], [9.98, 3.91, 7.93], [1.51, 3.66, 9.54], [1.69, 7.72, 5.78], [10.28, 0.08, 3.81], [7.76, 0.08, 2.53], [8.83, 8.63, 10.4], [1.8, 0.65, 3.71], [3.42, 3.07, 4.19], [5.17, 7.31, 6.84], [2.76, 10.42, 6.01], [6.57, 2.12, 1.17], [9.25, 2.27, 2.52], [10.96, 8.54, 1.66], [3.95, 1.9, 1.28], [4.48, 1.5, 6.73], [4.92, 10.21, 0.96], [8.69, 3.16, 10.93], [7.65, 7.43, 5.35], [7.08, 2.07, 6.91], [8.09, 5.46, 1.85], [7.13, 2.96, 4.27], [5.56, 10.55, 8.55], [10.78, 9.73, 6.53], [1.85, 6.15, 8.05], [1.61, 1.84, 6.67], [0.51, 3.08, 3.32], [3.19, 6.02, 3.49], [4.68, 0.52, 3.83], [9.05, 4.91, 5.08], [10.27, 1.26, 9.51], [0.25, 2.83, 0.72], [3.11, 8.65, 8.69], [10.51, 5.27, 10.6], [10.06, 8.41, 4.38], [5.3, 7.61, 1.68], [9.99, 10.95, 1.22], [8.37, 10.38, 7.59], [2.33, 7.07, 1.03], [5.56, 4.6, 2.14], [7.43, 0.16, 10.45], [1.07, 10.31, 8.6], [6.84, 4.66, 7.27], [10.2, 7.28, 7.09], [5.62, 9.12, 5.08], [9.53, 1.97, 5.82], [6.1, 8.19, 10.0], [3.29, 1.39, 9.71], [2.29, 8.92, 2.99], [4.31, 6.09, 10.49], [1.55, 4.94, 5.42]], "Si": [[1.6, 8.38, 1.64], [6.04, 7.62, 5.5]], "Y": [[1.83, 3.96, 7.35], [10.62, 0.72, 7.4], [5.33, 1.03, 10.59], [1.68, 5.87, 10.22], [6.24, 0.05, 6.46], [1.12, 9.64, 4.76], [0.08, 9.94, 10.51], [5.26, 2.52, 2.99], [10.81, 6.36, 5.07], [3.42, 6.3, 5.73], [6.78, 4.14, 0.24], [4.07, 8.45, 10.7], [9.44, 6.76, 9.13], [7.37, 7.36, 0.71], [6.05, 9.67, 2.95], [5.9, 6.4, 8.64], [3.17, 10.9, 2.08], [10.06, 4.43, 1.82], [3.19, 10.85, 8.13], [7.23, 5.31, 3.85]], "Zr": [[8.48, 1.32, 4.22], [8.4, 1.26, 0.81], [1.95, 4.41, 3.44], [4.13, 5.96, 1.72], [2.34, 2.52, 0.18], [1.27, 8.23, 7.8], [8.52, 3.63, 6.53]]}}, "density": {"method": "The volume that VASP's r²SCAN+rVV10 gave after the learned potential's quench.", "known_error": "It was 4% from the measured density (root mean square) in 45 oxide glasses and dense films.", "g_per_cm3": 5.91}, "thermal_conductivity": {"method": "Calculated by the harmonic theory of Allen and Feldman, in r²SCAN+rVV10 without spin, by our plane-wave PAW DFT code. That relaxed the cell's atoms again at its volume, to 0.003 eV/Å, and found its force constants by perturbation theory, at 500 eV and Γ. They were interpolated to 4×4×4 wavevectors, with the long-ranged forces of the Born charges. A mode's diffusivity sums its couplings to the others by the heat flux, and we gave that sum's delta function a Gaussian's standard deviation of 1.1 meV, which is four spacings of the lower half of the modes. The modes have Bose–Einstein statistics, and the structure is frozen at every temperature. Anharmonicity, the long free paths of sound waves, any electrons' heat and a film's interfaces are left out.", "known_error": "It usually reads low, and it failed its check on films. For about 55 bulk oxide glasses at room temperature, it gave a median 0.8 of the measured value, and 0.65 to 1.1 for eight in ten. About a quarter of those were measured as diffusivities, which we multiplied by our own heat capacities. For 19 oxide and nitride films the median was 0.8 too, but that range was 0.5 to 1.6, and it predicted the changes between one laboratory's films no better than assuming none. In–Zn and In–Ga–Zn oxides read 0.45 to 0.75, and no oxide of Hf or Zr could be checked. Other temperatures are nearly unchecked, and the cold values can be much lower still, as Si₃N₄'s was at 100 K.", "at_300_k_w_per_m_k": 0.865, "along_x_y_and_z_at_300_k_w_per_m_k": [0.886, 0.867, 0.843], "by_temperature_w_per_m_k": {"100 K": 0.457, "150 K": 0.623, "200 K": 0.737, "250 K": 0.813, "300 K": 0.865, "400 K": 0.928, "500 K": 0.961, "600 K": 0.981}}, "dielectric_response": {"method": "Perturbation theory in r²SCAN+rVV10 by our DFT code, on a shifted 2×2×2 mesh, with the ions' part from the harmonic modes at Γ. One soft mode can dominate that part in a cell.", "known_error": "These weren't themselves checked against measurements. In 356 oxide cells both constants were a median 2% above those of a method in VASP, whose static constant erred by about 25% against measured oxides. That one was 1.6 to 1.8 times too high for five of nine films with much La or Zr, and only 0.4 to 0.6 of the four highest measured constants, those of Nb₂O₅, SrTa₂O₆, LaLuO₃ and a bismuth borate.", "electronic_dielectric_constant": 4.03, "static_dielectric_constant": 19.7, "mean_born_charges_e": {"Hf": 4.75, "O": -2.43, "Si": 3.25, "Y": 3.81, "Zr": 4.92}}, "notes_on_the_results": {"remarks": ["1 of the 6 melts showed Bragg peaks at first, and ended amorphous only when cooled again, faster."]}, "run_times": ["r²SCAN+rVV10 relaxation, perturbation theory with a field and Allen–Feldman sums in our DFT code (98 atoms): 721 s on 16 vCPUs (AMD EPYC)."]}